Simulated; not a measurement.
{"formula": "Fr2PdH4", "space_group": "P4_2/mnm", "property": "spin–orbit splittings at the band edges", "method": {"name": "r²SCAN with spin–orbit coupling", "program": "dft", "known_error": "In our tests on 11 semiconductors with no atom heavier than tellurium, r²SCAN's split-off energies were typically 5% under the measured ones (in Carrier and Wei, arXiv:cond-mat/0403409), while its gaps are usually too narrow, and its spin splittings have had only one test against measurement (Sakano et al., arXiv:1205.3005)."}, "notes": ["The bands, and so the gap, were made self-consistent with spin–orbit coupling, with no atom moved.", "The crystal has an inversion, which with time reversal keeps every level twofold, so no band's spins are split.", "The remaining notes are on the crystal's structure and ground state.", "Nearly all the compounds of Fr from which the hull is built are copies of like elements' compounds, so a missing competing phase is likelier than usual.", "The gap in r²SCAN+rVV10 is typically 20 to 30% too narrow, by our tests."], "values": {"r²SCAN_gap_without_the_coupling_eV": 3.27, "r²SCAN_gap_with_the_coupling_eV": 3.23, "valence_top_at": "Γ", "conduction_bottom_at": "Γ", "valence_spin_splitting_meV": 0, "valence_spin_splitting_coefficient_α_eV_Å": 0, "conduction_spin_splitting_meV": 0, "conduction_spin_splitting_coefficient_α_eV_Å": 0}, "structure": {"cell": {"a": 6.254, "c": 8.87}, "sites": [["Fr", "4d", 0, 0.5, 0.25], ["Pd", "2a", 0, 0, 0], ["H", "4e", 0, 0, 0.1857], ["H", "4f", 0.1864, 0.1864, 0]], "relaxed_in": "r²SCAN+rVV10", "starting_structure": "a guess, made by putting other elements into another crystal's structure, with its cell estimated from like compounds, by learned potentials and a fit to DFT's volumes"}, "ground_state": {"method": "r²SCAN+rVV10", "program": "dft", "energy_above_hull_meV_per_atom": 0, "magnetic_order": "none"}, "notes_on_the_results": {"notes": ["Without the coupling, neither edge is a threefold level that lies clear of the other bands, so no split-off energy is given."]}, "run_times": {"this_property": ["r²SCAN single point, 2 runs (14 atoms): 9 s (36 k-points) and 20 s (108 k-points) on 4 vCPUs.", "r²SCAN single point with band energies, 2 runs (14 atoms, 36 k-points): 15 s (bands at 3 k-points) and 31 s (bands at 42 k-points) on 4 vCPUs (Intel Xeon).", "r²SCAN+SOC single point with band energies (14 atoms, 36 k-points, with a search for the band edges over many further k-points): 5.0 min on 16 vCPUs (Intel Xeon).", "Together these used 85 vCPU-minutes."]}}